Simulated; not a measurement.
{"formula": "C8H13N2O5P", "space_group": "Pc", "property": "relaxed structure and formation energy", "method": {"name": "r²SCAN+rVV10", "program": "dft", "known_error": "On molecular and organic crystals with hydrogen in our tests, none with a Hubbard U, it put 14 formation energies 0.1 eV per atom below their measured enthalpies, and made volumes 5% too small, on average. Its competing phases and elements may have used any of our builds. Put on one zero, their energies agreed within 0.13 meV per atom in nine of ten, but about one magnetic run in fifty ended in another state."}, "notes": ["The hull is built from a list of measured and predicted phases of these elements, in the same method. Most of those were relaxed by a learned potential and then loosely by DFT, which in a few left the potential's cell as it was.", "The formation energy leaves out zero-point energy, which matters with so much hydrogen, and in our tests those of compounds rich in N–H bonds lay 0.06 to 0.19 eV per atom below their measured enthalpies.", "An organic compound can lie far above the hull and still keep, since its bonds change only over high barriers.", "The groups are judged by their atoms' distances, and leave out bonds to metals.", "A label such as C1 counts that element's sites, in the structure's order.", "The formation energy is relative to graphite, H₂ molecules, black P (measured enthalpies usually start from red P or else from white P, which lies higher), O₂ molecules and N₂ molecules.", "Our list of phases has no other structure of this formula, so none was compared.", "The gap in r²SCAN+rVV10 is typically 20 to 30% too narrow, by our tests."], "structure": {"cell": {"a": 4.38, "b": 13.688, "c": 9.273, "beta": 113.52}, "sites": [["C", "2a", 0, 0.0186, 0], ["C", "2a", 0.023, 0.3987, 0.3413], ["C", "2a", 0.0252, 0.198, 0.9799], ["C", "2a", 0.2006, 0.1058, 0.9795], ["C", "2a", 0.3347, 0.3664, 0.8025], ["C", "2a", 0.6365, 0.3146, 0.9089], ["C", "2a", 0.8306, 0.4095, 0.1678], ["C", "2a", 0.8615, 0.3351, 0.0604], ["H", "2a", 0.2305, 0.0993, 0.8682], ["H", "2a", 0.1721, 0.3168, 0.7125], ["H", "2a", 0.2027, 0.3985, 0.8686], ["H", "2a", 0.2881, 0.4115, 0.3728], ["H", "2a", 0.3218, 0.1954, 0.2919], ["H", "2a", 0.4471, 0.1085, 0.0757], ["H", "2a", 0.4048, 0.4263, 0.7435], ["H", "2a", 0.6242, 0.1895, 0.7613], ["H", "2a", 0.753, 0.017, 0.9037], ["H", "2a", 0.783, 0.1451, 0.5688], ["H", "2a", 0.9302, 0.4516, 0.4018], ["H", "2a", 0.9712, 0.0259, 0.1112], ["H", "2a", 0.997, 0.3248, 0.3792], ["P", "2a", 0.1851, 0.0982, 0.4976], ["O", "2a", 0.1861, 0.1146, 0.3369], ["O", "2a", 0.3753, 0.255, 0.2324], ["O", "2a", 0.5323, 0.1049, 0.6297], ["O", "2a", 0.634, 0.4766, 0.1109], ["O", "2a", 0.9541, 0.1746, 0.5326], ["N", "2a", 0.0984, 0.2609, 0.0984], ["N", "2a", 0.7429, 0.2303, 0.8649]], "relaxed_in": "r²SCAN+rVV10", "before_relaxation": {"source": "a measured one from the Crystallography Open Database", "space_group": "Pc", "cell": {"a": 4.475, "b": 13.815, "c": 9.478, "beta": 113.5}, "sites": [["C", "2a", 0, 0.0159, 0], ["C", "2a", 0.008, 0.3962, 0.3253], ["C", "2a", 0.0145, 0.1936, 0.9742], ["C", "2a", 0.1902, 0.1021, 0.9752], ["C", "2a", 0.3455, 0.3625, 0.7949], ["C", "2a", 0.6386, 0.3104, 0.9025], ["C", "2a", 0.8256, 0.4063, 0.1543], ["C", "2a", 0.8526, 0.3298, 0.0503], ["H", "2a", 0.2026, 0.097, 0.874], ["H", "2a", 0.2056, 0.3172, 0.7252], ["H", "2a", 0.2366, 0.3927, 0.8515], ["H", "2a", 0.2444, 0.4068, 0.3548], ["H", "2a", 0.3116, 0.2044, 0.2714], ["H", "2a", 0.4054, 0.1069, 0.0582], ["H", "2a", 0.4179, 0.4082, 0.7414], ["H", "2a", 0.6552, 0.197, 0.7753], ["H", "2a", 0.7709, 0.0138, 0.9184], ["H", "2a", 0.8009, 0.1566, 0.556], ["H", "2a", 0.9206, 0.4436, 0.3752], ["H", "2a", 0.9763, 0.026, 0.0985], ["H", "2a", 0.9789, 0.3308, 0.3573], ["P", "2a", 0.1778, 0.1002, 0.4946], ["O", "2a", 0.1671, 0.1157, 0.3355], ["O", "2a", 0.3558, 0.2498, 0.2228], ["O", "2a", 0.5181, 0.1085, 0.6196], ["O", "2a", 0.6448, 0.4737, 0.0975], ["O", "2a", 0.9545, 0.1752, 0.5308], ["N", "2a", 0.0819, 0.2559, 0.0894], ["N", "2a", 0.743, 0.2262, 0.86]]}}, "values": {"formation_energy_eV_per_atom": -0.503, "energy_above_hull_meV_per_atom": 235, "cohesive_energy_eV_per_atom": 4.62, "band_gap_eV": 3.48, "gap_is_direct": false, "least_direct_gap_eV": 3.65, "density_g_per_cm3": 1.62, "volume_Å3_per_atom": 8.79, "magnetic_order": "none", "covalent_groups_of_non_metals_per_formula_unit": {"C8H13N2O5P": 1}, "dimensions_of_bonding": 1, "is_polar": true, "nearest_neighbours_Å": {"H–O": 1.02, "H–N": 1.05, "C–H": 1.09, "C–O": 1.23, "C–N": 1.33, "P–O": 1.51}, "neighbours": {"C1": "2 H at 1.09 Å (109° apart), 1 C at 1.54 Å and 1 P at 1.80 Å (C–C–P 114°)", "C2 and C5": "3 H at 1.09 to 1.10 Å and 1 C at 1.48 to 1.50 Å", "C3": "2 N at 1.33 and 1.35 Å and 1 C at 1.48 Å", "C4": "2 H at 1.09 Å (109° apart) and 2 C at 1.48 and 1.54 Å (C–C–C 110°)", "C6 and C8": "1 N at 1.37 to 1.39 Å and 2 C at 1.39 to 1.48 Å", "C7": "1 O at 1.23 Å and 2 C at 1.47 and 1.50 Å", "H1, H2, H3, H4, H6, H7, H9, H11, H12 and H13": "1 C at 1.09 to 1.10 Å", "H5": "2 O at 1.06 and 1.40 Å (167° apart)", "H8": "1 N at 1.05 Å, facing 1 O at 1.61 Å (N–H···O 163°)", "H10": "1 O at 1.02 Å, facing 1 O at 1.52 Å (O–H···O 177°)", "P": "3 O (1 at 1.51, 1 at 1.53 and 1 at 1.58 Å) and 1 C at 1.80 Å", "O1 and O3": "1 H at 1.40 to 1.52 Å and 1 P at 1.51 to 1.53 Å", "O2": "1 H at 1.06 Å and 1 N at 1.35 Å", "O4": "1 C at 1.23 Å", "O5": "1 H at 1.02 Å and 1 P at 1.58 Å", "N1": "2 C at 1.33 and 1.39 Å and 1 O at 1.35 Å", "N2": "1 H at 1.05 Å and 2 C at 1.35 and 1.37 Å (C–N–C 111°)"}, "lowest_mixture_of_other_formulas": [{"formula": "(NH4)2HPO4", "space_group": "P2_1/c", "share_of_atoms": 0.552, "formation_energy_eV_per_atom": -1.097, "structure_is_from": "the Materials Project"}, {"formula": "C", "share_of_atoms": 0.259}, {"formula": "H2O", "space_group": "R-3", "share_of_atoms": 0.103, "formation_energy_eV_per_atom": -1.067, "structure_is_from": "the Materials Project"}, {"formula": "CH4", "space_group": "I-43m", "share_of_atoms": 0.086, "formation_energy_eV_per_atom": -0.258, "structure_is_from": "the Materials Project"}], "energy_above_that_mixture_meV_per_atom": 235}, "measured": ["Measured at 175 K: a = 4.475 Å, b = 13.815 Å, c = 9.478 Å and β = 113.50° (Midrier et al., RSC Adv., 2014; COD 7235509). The relaxed volume is 5.1% smaller. In the measured cell, the relaxed fractional coordinates put every atom but H within 0.12 Å of its measured place, and every H within 0.27 Å. A measured place of H is often rough, above all where it was found with X-rays, which hardly see H and put it too near the atom that it is bonded to."], "notes_on_the_results": {"notes": ["DFT reaches this structure both by itself and after a learned potential has taken the relaxation's first steps. No distortion of lower symmetry was looked for, except any that an order of spins or orbitals brings, so the crystal may be unstable against one.", "Its volume ends 5% smaller than in the measured structure from which it began. The calculation leaves out thermal and zero-point expansion.", "The strongest bonds, judged by their lengths, form chains, and the shortest contact between those is H–O at 1.52 Å. Between atoms other than H it is O–O at 2.54 Å.", "No moments survive from a start with parallel spins.", "The band gap is indirect, from the zone-boundary point k = (0.5, 0, 0) to Γ. The least direct gap lies at Γ. Here k is in the reciprocal axes of the conventional cell."]}, "run_times": {"relaxation_and_ground_state": ["The learned potential PET-MAD, first guess at the structure, which DFT may not use (58 atoms): 51 s on 4 vCPUs (AMD EPYC).", "r²SCAN+rVV10 single point, 2 runs (58 atoms, 16 k-points, spin-polarised): 17 s each on 16 vCPUs (AMD EPYC).", "r²SCAN+rVV10 relaxation, 4 runs (58 atoms): from 17 s (12 k-points, 12 steps) to 39 s (16 k-points, 14 steps) on 16 vCPUs (AMD EPYC), summing to 1.8 min.", "r²SCAN+rVV10 single point with band energies, 2 runs (58 atoms, 20 k-points): 19 s (bands at 28 k-points) and 39 s (bands at 91 k-points) on 16 vCPUs (AMD EPYC).", "Together these used 56 vCPU-minutes."]}}